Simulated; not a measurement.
{"formula": "Ag2Mn2AlS6", "space_group": "C2/m", "property": "band gap", "method": {"name": "HSE06, without phonons or spin–orbit coupling", "program": "dft", "known_error": "In our tests HSE06 and r²SCAN disagreed on which magnets are half-metals, as on Co₂MnSi and Co₂FeSi, and we have no test of one spin's gap against measurement."}, "notes": ["HSE06 exaggerates a metal's splitting of the spins, and can make a half-metal of one that really has no such gap, or no moments.", "The calculation keeps the crystal's symmetry, so it could miss a gap that needs orbitals or charges to order, or atoms to pair.", "The remaining notes are on the crystal's structure and ground state.", "Without a U, r²SCAN can turn an insulating sulfide or selenide with moments into a metal, as r²SCAN did GaV₄S₈ in our tests, though most such metals had no gap in HSE06 either.", "r²SCAN can give a metal moments that are too large, or that the real one lacks, and can choose the wrong order."], "caution": "The crystal's structure or ground state is in some doubt; see the notes after the results.", "values": {"band_gap_eV": 0.0, "gap_of_one_spin_eV": 2.33}, "structure": {"cell": {"a": 6.091, "b": 10.4, "c": 7.816, "beta": 124.75}, "sites": [["Ag", "4g", 0, 0.3437, 0], ["Mn", "4h", 0, 0.3333, 0.5], ["Al", "2c", 0, 0, 0.5], ["S", "4i", 0.4818, 0, 0.7041], ["S", "8j", 0.0037, 0.168, 0.2898]], "relaxed_in": "r²SCAN", "starting_structure": "a calculated one from the Alexandria database"}, "ground_state": {"method": "r²SCAN", "program": "dft", "energy_above_hull_meV_per_atom": 46, "band_gap_eV": 0.0, "magnetic_order": "ferromagnetic"}, "notes_on_the_results": {"notes": ["The valence and conduction bands overlap, by at least 0.39 eV.", "It is a half-metal in HSE06: the minority spin has a gap of 2.33 eV, with the Fermi level about 0.4 eV above the gap's lower edge.", "In r²SCAN it is a half-metal too.", "The remaining notes are on the crystal's structure and ground state.", "The crystal's relaxation moved far from the starting structure."]}, "run_times": {"this_property": ["HSE06 single point with band energies, 2 runs (11 atoms, 84 k-points, bands at 11 k-points, spin-polarised): 6.4 to 6.7 min each on 16 vCPUs (AMD EPYC).", "PBEsol+U single point, 2 runs (11 atoms, 18 k-points, spin-polarised): 8 s each on 4 vCPUs (AMD EPYC).", "PBEsol+U search for the lowest filling of the orbitals (11 atoms, 18 k-points, spin-polarised, light settings): 7 s on 4 vCPUs (AMD EPYC).", "Together these used 3.5 vCPU-hours."]}}